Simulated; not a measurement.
{"formula": "TiV3O9", "space_group": "Cc", "property": "band gap and magnetic moments under pressure", "method": {"name": "r²SCAN+U (U = 1.4 eV on Ti and 1 eV on V), from cells of slightly less and more volume with the shape and atoms relaxed, at 0 K", "program": "dft", "known_error": "In our tests of r²SCAN on nine mostly stiff crystals without moments, the gap's dE/d ln V was on average 1.0 eV from the measured one and its dE/dP 7 meV per GPa, though a soft crystal's error per GPa can be many times that, and those tests say nothing of a magnet's slopes."}, "notes": ["The remaining notes are on the crystal's structure and ground state.", "r²SCAN+U can choose the wrong magnetic order, or give one to a crystal that really has none.", "A U can give moments to a compound with one d electron that really has none, as it does the metal SrVO₃, and VO₂, whose ions really pair."], "caution": "Some of these results are doubtful; see the notes after them.", "structure": {"cell": {"a": 14.106, "b": 6.979, "c": 10.124, "beta": 126.38}, "sites": [["Ti", "4a", 0, 0.2448, 0], ["V", "4a", 0.122, 0.4045, 0.813], ["V", "4a", 0.2529, 0.0284, 0.7527], ["V", "4a", 0.3684, 0.3984, 0.6767], ["O", "4a", 0.016, 0.355, 0.8392], ["O", "4a", 0.0832, 0.4531, 0.1502], ["O", "4a", 0.1428, 0.1008, 0.0914], ["O", "4a", 0.1919, 0.1824, 0.8141], ["O", "4a", 0.2449, 0.4921, 0.5018], ["O", "4a", 0.3278, 0.1636, 0.6968], ["O", "4a", 0.3495, 0.1224, 0.4046], ["O", "4a", 0.4087, 0.4691, 0.3404], ["O", "4a", 0.4776, 0.381, 0.6549]], "relaxed_in": "r²SCAN+U (U = 1.4 eV on Ti and 1 eV on V)", "starting_structure": "a calculated one from the Alexandria database"}, "values": {"gap_slope_with_pressure_meV_per_GPa": 22.9, "gap_slope_with_log_volume_eV": -0.91, "least_direct_gap_slope_with_log_volume_eV": -0.67, "log_moment_slope_with_log_volume": 0.14, "hydrostatic_bulk_modulus_GPa": 39.6}, "ground_state": {"method": "r²SCAN+U", "program": "dft", "energy_above_hull_meV_per_atom": 46, "band_gap_eV": 0.35, "magnetic_order": "ferromagnetic", "kind_of_order_is_decided_in_this_method": false}, "notes_on_the_results": {"notes": ["With 1% less and more volume (steps of 0.01 in ln V), and the shape and atoms relaxed, in the same magnetic order, the pressure changes by +0.40 and −0.40 GPa, which is a bulk modulus of 39.6 GPa. Each 1% of volume changes a by 0.46%, b by 0.13% and c by 0.44%, and the angles too.", "The r²SCAN+U gap changes by +10 meV when squeezed and by −8 meV when stretched, so dE/d ln V is −0.91 eV and dE/dP is 22.9 meV per GPa.", "The least direct gap changes by +7 meV when squeezed and by −6 meV when stretched, so its dE/d ln V is −0.67 eV and its dE/dP is 17.0 meV per GPa.", "The integral of the spin density's size, which is 0.11 μB per atom, changes by −0.14% when squeezed and by +0.13% when stretched, so d ln m/d ln V is 0.14. The net moment doesn't change.", "A slope of under 1 eV in the volume is within the method's error, so even its sign is unsure.", "The remaining notes are on the crystal's structure and ground state.", "The magnetic order is undecided, since the lowest states are too close to rank with confidence."]}, "run_times": {"this_property": ["r²SCAN+U relaxation in a fixed cell, 7 runs (26 atoms, 108 k-points, spin-polarised): from 79 s (1 step) to 5.8 min (9 steps) on 16 vCPUs (AMD EPYC), summing to 24 min.", "r²SCAN+U single point with band energies, 3 runs (26 atoms, 108 k-points, bands at 30 k-points, spin-polarised): 49 to 74 s each on 16 vCPUs (AMD EPYC), summing to 2.9 min.", "Together these used 7.1 vCPU-hours."]}}